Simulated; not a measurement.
{"material": "amorphous Hf₇₇Ba₂₃ oxide", "family": "amorphous high-κ oxides", "design": {"base": "Hf", "second": "Ba", "second_percent": 23, "third": null, "third_percent": 0, "fourth": null, "fourth_percent": 0, "nitrogen": 0}, "nominal_atomic_percent": {"Ba": 8.3, "Hf": 27.8, "O": 63.9}, "method": "One cell of this glass, which learned potentials quenched from the melt and DFT then relaxed. One cell's values scatter about the glass's. Springs kept the hot anions from pairing. So fast a quench leaves more disorder than a real glass has, and the composition may really crystallise or unmix. VASP then calculated the cells in r²SCAN+rVV10 at one k-point, without spin. A cell counts as relaxed if no force is over 0.15 eV/Å. A learned potential proposes how the ions follow a strain or a field, and directions in which it slides are pinned. That can leave one cell's modulus a fifth too high. The moduli are Voigt's averages, an upper bound. Neighbours are counted within 1.32 times the cation's usual distance to its three nearest anions, and their means are over the cations. The mean bond length averages each kind of bond's median. The formation energy is from the elements' crystals and molecules, whose runs had their own cutoff and k-meshes, with no correction. The electrons' responses are plain r²SCAN's. The spectrum is of independent electrons on a finer mesh, with the empty bands raised by HSE06's shift. Tauc's line is fitted where α is 30,000 to 200,000 per cm, and no gap is given where it ends well below the cells' lowest transitions. The index is at 633 nm, from ε∞ in a finite field, with that spectrum's dispersion.", "check_against_measurements": {"summary": "Against measurements on dense films and bulk glasses of oxides and oxynitrides, this method's mean error, and its root-mean-square error in a change, were: density 1% low and 5% (45 cases); Young's modulus 18% low and 21% (29 cases); index 1% high and 3% (34 cases); dielectric constant κ 3% low and 37% (76 cases); Tauc gap 13% low and 23% (31 cases, and 1 with no value). Over amorphous materials of all sorts, they were 1% high and 2% for 50 bond lengths, and 1% high and 13% for 53 coordination numbers. No formation energy or thermal conductivity was compared.", "properties": {"density": {"bar": "met", "least_change_taken_as_resolved": "12%"}, "Young's modulus": {"bar": "missed, with an error in a change of 21% (23% among films), against a bar of 11% and 64% for predicting no change", "least_change_taken_as_resolved": "26%"}, "refractive index": {"bar": "missed, with an error in a change of 4.1% among films, against a bar of 3.5% and 19% for predicting no change", "least_change_taken_as_resolved": "7%"}, "dielectric constant κ": {"bar": "missed, with an error in a change of 37% (45% among films), against a bar of 15% and 90% for predicting no change", "least_change_taken_as_resolved": "57%"}, "Tauc gap": {"bar": "missed, with an error in a change of 23%, against a bar of 9% and 39% for predicting no change", "least_change_taken_as_resolved": "26%"}, "mean bond length": {"bar": "missed, with an error in a change of 2.7% among films, against a bar of 2% and 22% for predicting no change", "least_change_taken_as_resolved": "4%"}, "mean coordination number": {"bar": "missed, with an error in a change of 13% (15% among films), against a bar of 10% and 69% for predicting no change", "least_change_taken_as_resolved": "17%"}}}, "atoms_in_the_cell": {"Ba": 8, "Hf": 28, "O": 64}, "density_g_per_cm3": 8.217, "youngs_modulus_gpa": 95.309, "mean_coordination": 6.361, "mean_bond_length_angstrom": 2.274, "formation_energy_ev_per_atom": -3.654, "bulk_modulus_gpa": 97.459, "shear_modulus_gpa": 35.643, "failures": [], "structure_from_the_learned_potential": {"cubic_cell_side_angstrom": 11.317, "positions_angstrom": {"Ba": [[1.674, 8.829, 6.766], [7.296, 10.775, 3.242], [5.605, 9.79, 6.496], [7.158, 3.394, 4.953], [10.118, 5.112, 9.735], [8.01, 1.117, 7.724], [3.787, 8.97, 2.801], [3.222, 1.69, 6.162]], "Hf": [[1.199, 8.313, 11.138], [9.137, 5.455, 2.217], [5.297, 3.447, 8.632], [4.074, 1.008, 2.806], [3.961, 4.235, 3.182], [11.255, 0.646, 8.237], [8.858, 10.921, 11.092], [2.412, 5.156, 8.671], [3.831, 5.957, 5.915], [3.112, 2.541, 11.309], [3.314, 5.775, 0.285], [10.991, 3.68, 6.571], [1.308, 6.398, 3.829], [5.048, 8.359, 10.593], [0.717, 0.319, 1.609], [9.528, 9.662, 5.862], [0.794, 3.833, 1.886], [6.528, 4.806, 0.363], [9.507, 8.628, 8.855], [9.112, 2.271, 1.55], [10.668, 8.855, 2.742], [8.036, 7.942, 0.835], [6.846, 6.751, 7.772], [10.376, 1.264, 4.574], [5.763, 0.666, 11.259], [9.888, 6.491, 5.708], [3.067, 11.155, 9.401], [6.789, 6.956, 4.351]], "O": [[8.906, 9.715, 1.506], [3.31, 7.858, 0.369], [0.276, 9.802, 0.91], [3.714, 4.222, 10.044], [2.635, 2.762, 2.217], [7.299, 6.66, 2.372], [3.781, 4.268, 7.349], [0.281, 5.381, 5.472], [4.779, 2.132, 1.014], [10.433, 8.103, 7.025], [6.455, 4.847, 7.852], [2.759, 6.678, 7.479], [7.917, 7.201, 6.079], [5.772, 8.136, 8.76], [10.968, 10.832, 3.383], [5.431, 7.088, 6.237], [0.64, 2.139, 5.579], [11.25, 2.085, 2.597], [9.456, 2.711, 5.679], [1.643, 3.982, 0.092], [11.284, 7.815, 4.514], [10.31, 2.309, 8.184], [8.508, 6.944, 8.819], [2.701, 4.763, 4.635], [4.781, 2.618, 3.928], [4.534, 11.298, 4.438], [8.326, 9.016, 10.448], [5.226, 6.272, 10.792], [10.951, 7.832, 10.035], [9.826, 7.278, 1.694], [6.543, 3.431, 10.288], [7.72, 3.887, 1.811], [9.004, 8.783, 4.146], [2.846, 7.382, 4.811], [8.772, 1.795, 3.372], [7.282, 0.192, 9.969], [11.096, 10.9, 6.528], [8.305, 9.69, 7.413], [8.787, 0.113, 5.339], [4.664, 10.376, 10.463], [10.112, 10.749, 9.384], [5.327, 5.427, 4.274], [1.876, 6.361, 10.248], [1.139, 7.834, 2.238], [7.651, 0.965, 0.954], [2.389, 5.467, 2.155], [6.0, 8.665, 4.086], [10.261, 0.943, 0.458], [5.746, 2.114, 7.294], [0.818, 4.259, 8.177], [9.59, 5.095, 7.069], [1.772, 1.151, 8.537], [8.187, 5.95, 0.122], [8.716, 5.58, 4.219], [2.012, 0.891, 0.015], [10.19, 3.965, 0.972], [4.32, 1.589, 9.835], [4.777, 4.783, 1.425], [11.139, 5.227, 2.92], [1.933, 9.535, 9.777], [2.376, 11.285, 2.633], [6.171, 8.643, 0.816], [5.213, 11.096, 1.7], [3.51, 10.615, 7.589]]}}, "structure_relaxed_by_dft": {"cubic_cell_side_angstrom": 11.29, "positions_angstrom": {"Ba": [[1.681, 8.828, 6.728], [7.263, 10.743, 3.226], [5.602, 9.758, 6.486], [7.136, 3.352, 4.923], [10.117, 5.078, 9.728], [7.995, 1.121, 7.705], [3.808, 8.942, 2.775], [3.224, 1.69, 6.149]], "Hf": [[1.191, 8.274, 11.129], [9.112, 5.437, 2.217], [5.273, 3.423, 8.623], [4.051, 0.993, 2.789], [3.942, 4.224, 3.174], [11.229, 0.658, 8.211], [8.853, 10.886, 11.067], [2.418, 5.159, 8.639], [3.825, 5.943, 5.885], [3.093, 2.546, 11.288], [3.316, 5.775, 0.283], [10.971, 3.691, 6.542], [1.311, 6.386, 3.815], [5.04, 8.354, 10.565], [0.7, 0.317, 1.601], [9.478, 9.639, 5.847], [0.781, 3.821, 1.885], [6.513, 4.788, 0.375], [9.486, 8.601, 8.843], [9.081, 2.262, 1.558], [10.633, 8.835, 2.717], [8.015, 7.913, 0.834], [6.845, 6.719, 7.766], [10.357, 1.245, 4.587], [5.761, 0.695, 11.217], [9.871, 6.501, 5.691], [3.053, 11.127, 9.39], [6.793, 6.932, 4.355]], "O": [[8.888, 9.68, 1.51], [3.307, 7.85, 0.345], [0.247, 9.784, 0.9], [3.703, 4.219, 10.016], [2.619, 2.746, 2.198], [7.265, 6.622, 2.356], [3.794, 4.269, 7.326], [0.289, 5.393, 5.459], [4.768, 2.137, 1.026], [10.428, 8.115, 7.008], [6.472, 4.81, 7.883], [2.768, 6.684, 7.453], [7.916, 7.215, 6.088], [5.754, 8.104, 8.727], [10.912, 10.805, 3.365], [5.455, 7.03, 6.208], [0.656, 2.175, 5.532], [11.215, 2.073, 2.599], [9.432, 2.681, 5.694], [1.617, 3.972, 0.086], [11.28, 7.82, 4.49], [10.295, 2.324, 8.19], [8.502, 6.912, 8.809], [2.676, 4.76, 4.625], [4.742, 2.598, 3.932], [4.532, 11.247, 4.414], [8.293, 8.991, 10.424], [5.231, 6.257, 10.765], [10.911, 7.794, 10.036], [9.799, 7.252, 1.693], [6.513, 3.375, 10.3], [7.691, 3.866, 1.827], [8.97, 8.713, 4.14], [2.855, 7.382, 4.789], [8.75, 1.783, 3.383], [7.286, 0.2, 9.938], [11.037, 10.949, 6.453], [8.282, 9.671, 7.421], [8.709, 0.099, 5.325], [4.67, 10.365, 10.416], [10.109, 10.71, 9.358], [5.308, 5.396, 4.251], [1.861, 6.344, 10.224], [1.132, 7.805, 2.184], [7.638, 0.954, 0.959], [2.383, 5.451, 2.15], [5.995, 8.639, 4.077], [10.241, 0.957, 0.447], [5.718, 2.093, 7.274], [0.829, 4.26, 8.14], [9.568, 5.098, 7.041], [1.769, 1.169, 8.517], [8.171, 5.923, 0.123], [8.682, 5.587, 4.219], [2.011, 0.876, 0.017], [10.162, 3.957, 0.979], [4.302, 1.604, 9.81], [4.754, 4.767, 1.417], [11.107, 5.214, 2.928], [1.908, 9.524, 9.764], [2.355, 11.231, 2.633], [6.149, 8.625, 0.826], [5.196, 11.073, 1.672], [3.491, 10.593, 7.567]]}}, "run_times": ["melt and quench on the learned potential PET-MAD-S 1.6 (with VASP's single points, to correct its pressure), 6 runs (100 to 102 atoms): 3,721 to 7,865 s each on 4 vCPUs (AMD EPYC, Intel Xeon).", "r²SCAN+rVV10 relaxation in VASP, 6 runs (100 to 102 atoms): 605 to 1,178 s each on 16 vCPUs (AMD EPYC, Intel Xeon).", "r²SCAN response to a field in VASP, 4 runs (100 to 102 atoms): 967 to 2,583 s each on 16 vCPUs (AMD EPYC, Intel Xeon).", "r²SCAN+rVV10 force constants in VASP, 4 runs (100 to 102 atoms): 618 to 1,374 s each on 16 vCPUs (AMD EPYC).", "r²SCAN+rVV10 elastic constants in VASP, 6 runs (100 to 102 atoms): 931 to 1,847 s each on 16 vCPUs (AMD EPYC, Intel Xeon).", "HSE06 levels in VASP, 4 runs (100 to 102 atoms): 389 to 590 s each on 16 vCPUs (AMD EPYC).", "r²SCAN optical spectrum in VASP, 4 runs (100 to 102 atoms): 590 to 1,168 s each on 16 vCPUs (AMD EPYC, Intel Xeon)."]}